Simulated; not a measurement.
{"material": "amorphous SiO₂/largely crystalline HfO₂ with an oxide layer of 50% Hg and 50% Mo", "family": "dipole layers between amorphous silica and largely crystalline hafnia", "design": {"dopant": "Mo", "codopant": "Hg", "share": 50}, "added_cations_1e14_per_cm2": {"Hg": 3.63, "Mo": 3.63}, "method": "Learned potentials made this structure. NEP89 quenched the two films, and PET-MAD relaxed them, and then, with every mass set to 25 u, melted the middle of the stack at 5000 K, held it at 3200 K for 4.5 ps, cooled it to 1400 K in 9 ps and then to 100 K, and relaxed it. r²SCAN at 500 eV (PAW, Γ point, dipole correction) then relaxed it for up to 12 steps, towards 0.12 eV/Å. Atoms tagged 0 stayed where the potentials put them, and those tagged 2 moved as one body. The undoped stacks' and crystalline oxides' values were calculated beforehand in the DFT code, with the same PAW files. A threshold shift is the vacuum step of a blank, which is the same stack with a layer of HfO₂, less this stack's.", "check_against_measurements": "This method missed its check: for six elements, differences between mean shifts were 0.32 V off, where 0.25 was allowed and predicting no change gives 0.44. That supports a large change's direction, and not its size. The other quantities are unchecked. No measured shift was compared for Hg. No measured shift was compared for Mo.", "limits": "There is no silicon channel, gate metal or fixed charge, and the layer was put at the interface by hand. The potentials have no explicit long-range electrostatics. PET-MAD's energies favour large dipoles more than r²SCAN's do, so it probably exaggerates differences between layers. The slab's free faces can set its gap. The melt's height is fixed by an assumed volume for each oxide, which the added thickness mostly repeats.", "note": "This is one small glass. Its step scatters from glass to glass by 0.6 to 1.2 V, depending on the layer, so only the mean of many is a prediction. A state's shares are as the DFT code divides it among the atoms, and another division would give other shares.", "zero_of_the_shifts": "The blank only adds HfO₂ to HfO₂, which should shift nothing, yet its vacuum step lies 0.26 ± 0.05 V from that of the stack with no layer, for an unknown cause. So the zero of these shifts is unsure by about that much, and those from the blank were mostly more negative than the measured ones.", "threshold_shift_of_all_cells_V": {"mean": -0.669, "standard_error": 0.073, "cells": 98, "mean_from_the_stack_with_no_layer": -0.416}, "left_out_of_the_mean_because": "the gap was under 0.2 eV", "r2SCAN": {"vacuum_step_hafnia_less_silica_eV": 0.59, "slab_gap_eV": 0.033, "highest_filled_state_shares": {"O": 0.96, "Si": 0.0, "Hf": 0.04, "Mo": 0.0, "Hg": 0.0}, "lowest_empty_state_shares": {"O": 0.39, "Si": 0.01, "Hf": 0.02, "Mo": 0.17, "Hg": 0.42}, "threshold_shift_V": -2.018, "largest_force_left_eV_per_angstrom": 0.371, "dopants": {"Hg": {"effective_coordination_number": 2.41, "oxygen_bond_angstrom": 2.11, "share_of_its_oxygens_on_Si": 0.43, "share_of_its_oxygens_on_Hf": 0.57}, "Mo": {"effective_coordination_number": 4.0, "oxygen_bond_angstrom": 1.8, "share_of_its_oxygens_on_Si": 0.12, "share_of_its_oxygens_on_Hf": 0.65}}, "Si_O_Si_bridges": 43, "oxygens_on_one_Si": 10, "O_O_bonds": 0}, "structure_from_the_learned_potentials": {"cell_angstrom": [10.5, 10.5, 30.0], "elements": "O Si Si Si O O O Si O O O Si Si O Si O Si Si Si O Si O O Si O O O Si Si O O O O O Si O O Si O O Si O O O O Si O O Si O O O O Si O Si O O O Si Si O O Si O O O O O O O O O O O O O O O Hf O O O Hf O O O Hf O O Hf O Hf O O O O Hf O O O Hf O O Hf O O Hf Hf Hf O O O Hf O Hf O O O O O Hf Hf Hf Hf O O O Hf Hf O O Hf O O O Hf Hf Hf O Hf O O O O O Mo O O O Hg O Hg O O O Mo O O O O O Hg O O Mo Hg Mo", "tags": "001111000001101110010001101001100011101001111100110101001111100011011110122121111112121212212111211222211221211221212212121221111222122211212221111111111111111111111111", "positions_angstrom": [[3.377, 3.662, 5.956], [4.443, 4.417, 6.94], [6.94, 6.275, 9.15], [2.811, 0.5, 13.637], [9.177, 9.829, 18.849], [10.335, 6.315, 11.484], [4.053, 10.207, 8.404], [3.452, 9.07, 7.402], [10.32, 10.194, 5.769], [0.429, 7.787, 7.053], [9.6, 4.135, 7.267], [3.55, 8.455, 12.199], [4.55, 10.32, 9.95], [0.727, 4.237, 5.312], [3.694, 3.032, 12.284], [3.447, 0.848, 10.553], [0.533, 7.796, 11.364], [1.226, 7.245, 8.401], [0.24, 4.218, 8.386], [1.026, 4.585, 14.753], [5.361, 7.169, 6.884], [0.87, 9.965, 8.224], [9.397, 2.346, 5.279], [9.38, 8.53, 17.868], [0.829, 1.252, 10.018], [4.699, 8.564, 6.498], [7.84, 2.378, 10.035], [9.644, 3.925, 5.68], [10.428, 0.563, 8.899], [2.074, 7.927, 11.853], [8.964, 0.097, 9.551], [4.219, 6.012, 6.817], [7.773, 5.666, 7.912], [6.551, 6.678, 5.892], [1.995, 1.358, 11.095], [4.78, 3.134, 11.048], [10.166, 3.74, 9.783], [0.819, 9.331, 6.724], [3.833, 1.783, 13.311], [2.749, 7.837, 8.239], [1.814, 3.294, 6.159], [7.91, 6.842, 10.323], [1.668, 0.543, 12.455], [3.613, 9.603, 13.347], [3.789, 4.374, 13.267], [4.508, 5.652, 12.408], [6.019, 4.172, 6.547], [0.948, 5.666, 8.497], [7.64, 0.76, 10.284], [6.129, 0.28, 9.87], [9.992, 1.498, 7.646], [10.122, 8.794, 12.253], [1.41, 1.772, 5.748], [4.701, 4.36, 9.957], [2.364, 9.515, 6.273], [7.235, 5.285, 6.402], [4.241, 7.16, 12.899], [2.252, 2.909, 11.529], [0.609, 7.943, 9.742], [9.012, 3.243, 10.772], [8.727, 6.162, 11.59], [4.112, 3.984, 8.464], [5.928, 7.349, 8.412], [10.37, 1.303, 6.065], [6.152, 4.988, 9.704], [8.404, 4.54, 11.527], [1.483, 3.366, 7.757], [7.689, 0.521, 11.907], [4.382, 8.976, 10.879], [6.038, 5.332, 12.561], [3.911, 5.488, 10.869], [8.346, 4.826, 5.286], [3.028, 6.426, 18.813], [3.443, 5.316, 22.904], [10.442, 0.065, 22.901], [6.858, 2.137, 19.041], [6.942, 7.843, 22.714], [2.534, 3.942, 19.547], [7.322, 1.891, 16.296], [2.547, 1.092, 17.041], [6.344, 9.056, 20.161], [8.093, 4.361, 17.871], [6.338, 7.547, 15.845], [10.443, 3.842, 24.29], [1.077, 0.645, 18.24], [8.691, 2.548, 24.661], [2.617, 3.143, 16.814], [1.692, 1.178, 23.183], [3.823, 1.415, 18.647], [5.192, 7.8, 24.669], [3.443, 3.84, 24.286], [6.789, 2.673, 13.465], [5.194, 1.178, 23.184], [5.346, 3.548, 17.582], [1.728, 1.327, 20.966], [4.78, 3.89, 20.555], [3.441, 2.589, 22.7], [6.88, 0.427, 20.201], [8.66, 5.481, 15.549], [1.696, 4.988, 24.72], [3.442, 0.062, 22.898], [8.693, 6.434, 23.201], [1.692, 2.548, 24.654], [0.946, 9.233, 20.538], [2.14, 4.891, 17.78], [8.693, 10.245, 24.717], [10.443, 5.318, 22.908], [6.89, 7.27, 20.228], [10.442, 9.098, 24.296], [0.034, 0.53, 19.959], [10.052, 2.55, 19.288], [5.193, 2.547, 24.656], [10.435, 2.593, 22.702], [7.25, 6.13, 16.864], [5.193, 4.987, 24.719], [0.108, 7.369, 20.538], [10.434, 7.845, 22.715], [8.69, 7.802, 24.676], [1.772, 6.458, 21.156], [6.941, 2.591, 22.701], [2.218, 0.586, 15.092], [8.692, 1.181, 23.186], [6.323, 4.047, 19.355], [5.195, 6.43, 23.197], [6.944, 3.84, 24.289], [8.703, 6.922, 21.008], [5.187, 1.144, 21.038], [8.093, 4.265, 20.406], [3.464, 2.194, 20.406], [3.443, 9.096, 24.293], [6.945, 5.316, 22.906], [1.694, 10.243, 24.714], [3.468, 5.578, 20.514], [5.192, 10.243, 24.715], [1.69, 7.802, 24.668], [8.694, 4.989, 24.721], [7.443, 4.789, 13.888], [4.342, 3.869, 15.807], [6.943, 9.096, 24.295], [0.124, 7.682, 18.531], [1.693, 6.431, 23.198], [6.944, 0.063, 22.901], [3.44, 7.841, 22.712], [6.188, 5.968, 18.688], [9.608, 2.279, 11.939], [5.217, 6.47, 21.056], [10.172, 4.025, 15.606], [8.694, 0.826, 20.984], [3.446, 5.471, 16.353], [6.121, 4.832, 15.405], [2.377, 8.957, 19.012], [6.251, 10.498, 18.023], [4.765, 8.501, 16.542], [4.612, 1.634, 16.062], [3.223, 9.534, 17.222], [0.134, 4.73, 17.38], [5.997, 1.592, 17.291], [9.005, 3.43, 14.122], [10.47, 2.411, 16.046], [8.084, 7.508, 18.194], [9.545, 8.723, 16.29], [8.721, 0.625, 14.422], [6.826, 8.784, 13.684], [0.034, 5.312, 19.817], [8.265, 6.52, 13.082], [9.407, 4.152, 19.164], [9.818, 8.686, 14.286], [8.297, 1.749, 13.236]]}, "structure_after_r2SCAN": {"cell_angstrom": [10.5, 10.5, 30.0], "elements": "O Si Si Si O O O Si O O O Si Si O Si O Si Si Si O Si O O Si O O O Si Si O O O O O Si O O Si O O Si O O O O Si O O Si O O O O Si O Si O O O Si Si O O Si O O O O O O O O O O O O O O O Hf O O O Hf O O O Hf O O Hf O Hf O O O O Hf O O O Hf O O Hf O O Hf Hf Hf O O O Hf O Hf O O O O O Hf Hf Hf Hf O O O Hf Hf O O Hf O O O Hf Hf Hf O Hf O O O O O Mo O O O Hg O Hg O O O Mo O O O O O Hg O O Mo Hg Mo", "tags": "001111000001101110010001101001100011101001111100110101001111100011011110122121111112121212212111211222211221211221212212121221111222122211212221111111111111111111111111", "positions_angstrom": [[3.377, 3.662, 5.956], [4.443, 4.417, 6.94], [6.945, 6.286, 9.127], [2.904, 0.526, 13.572], [9.442, 9.93, 18.755], [10.384, 6.381, 11.5], [4.053, 10.207, 8.404], [3.452, 9.07, 7.402], [10.32, 10.194, 5.769], [0.429, 7.787, 7.053], [9.6, 4.135, 7.267], [3.653, 8.48, 12.162], [4.581, 10.358, 9.92], [0.727, 4.237, 5.312], [3.722, 3.071, 12.251], [3.475, 0.874, 10.526], [0.636, 7.833, 11.346], [1.226, 7.245, 8.401], [0.24, 4.218, 8.386], [1.082, 4.359, 14.307], [5.361, 7.169, 6.884], [0.87, 9.965, 8.224], [9.397, 2.346, 5.279], [9.724, 8.71, 17.705], [0.839, 1.263, 10.009], [4.699, 8.564, 6.498], [7.826, 2.428, 10.016], [9.644, 3.925, 5.68], [10.428, 0.563, 8.899], [2.18, 7.94, 11.81], [8.962, 0.119, 9.548], [4.219, 6.012, 6.817], [7.773, 5.666, 7.912], [6.551, 6.678, 5.892], [2.024, 1.386, 11.067], [4.794, 3.161, 11.01], [10.17, 3.74, 9.793], [0.819, 9.331, 6.724], [3.893, 1.81, 13.239], [2.749, 7.837, 8.239], [1.814, 3.294, 6.159], [7.965, 6.873, 10.248], [1.729, 0.549, 12.422], [3.729, 9.64, 13.289], [3.869, 4.417, 13.225], [4.576, 5.689, 12.356], [6.019, 4.172, 6.547], [0.948, 5.666, 8.497], [7.631, 0.804, 10.245], [6.138, 0.338, 9.772], [9.992, 1.498, 7.646], [10.275, 8.902, 12.204], [1.41, 1.772, 5.748], [4.715, 4.386, 9.935], [2.364, 9.515, 6.273], [7.235, 5.285, 6.402], [4.363, 7.202, 12.865], [2.271, 2.938, 11.51], [0.625, 7.964, 9.734], [9.02, 3.234, 10.786], [8.78, 6.223, 11.507], [4.112, 3.984, 8.464], [5.928, 7.349, 8.412], [10.37, 1.303, 6.065], [6.174, 5.002, 9.696], [8.492, 4.591, 11.546], [1.483, 3.366, 7.757], [7.596, 0.499, 11.851], [4.481, 9.008, 10.848], [6.104, 5.35, 12.452], [3.936, 5.531, 10.835], [8.346, 4.826, 5.286], [3.351, 6.482, 18.641], [3.812, 5.36, 22.668], [10.811, 0.109, 22.665], [7.145, 2.232, 18.802], [7.311, 7.888, 22.477], [2.874, 3.997, 19.407], [7.458, 2.134, 16.054], [2.842, 1.154, 16.916], [6.687, 9.15, 19.894], [8.382, 4.474, 17.601], [6.769, 7.782, 15.505], [10.812, 3.886, 24.053], [1.386, 0.701, 18.093], [9.06, 2.593, 24.425], [2.796, 3.209, 16.706], [2.062, 1.223, 22.947], [4.202, 1.494, 18.43], [5.561, 7.845, 24.433], [3.812, 3.885, 24.05], [6.673, 2.707, 13.3], [5.563, 1.222, 22.947], [5.552, 3.688, 17.421], [2.104, 1.379, 20.752], [5.147, 3.948, 20.351], [3.81, 2.634, 22.464], [7.264, 0.514, 19.952], [8.868, 5.52, 15.261], [2.066, 5.033, 24.484], [3.812, 0.107, 22.662], [9.062, 6.478, 22.964], [2.061, 2.592, 24.418], [1.277, 9.297, 20.324], [2.33, 4.983, 17.699], [9.062, 10.289, 24.481], [10.812, 5.362, 22.672], [7.228, 7.373, 20.067], [10.811, 9.142, 24.06], [0.386, 0.627, 19.84], [10.359, 2.642, 19.011], [5.562, 2.591, 24.419], [10.804, 2.638, 22.466], [7.556, 6.242, 16.682], [5.562, 5.032, 24.483], [0.468, 7.43, 20.32], [10.803, 7.889, 22.478], [9.059, 7.846, 24.439], [2.106, 6.501, 20.93], [7.31, 2.636, 22.465], [2.312, 0.579, 15.025], [9.061, 1.226, 22.95], [6.639, 4.154, 19.135], [5.564, 6.474, 22.961], [7.313, 3.885, 24.052], [9.068, 6.97, 20.738], [5.565, 1.19, 20.801], [8.457, 4.372, 20.147], [3.852, 2.251, 20.224], [3.812, 9.141, 24.056], [7.314, 5.361, 22.669], [2.063, 10.288, 24.478], [3.818, 5.627, 20.332], [5.561, 10.288, 24.479], [2.059, 7.846, 24.431], [9.064, 5.034, 24.485], [7.511, 4.81, 13.785], [4.485, 3.969, 15.709], [7.312, 9.14, 24.059], [0.453, 7.812, 18.3], [2.062, 6.475, 22.961], [7.313, 0.108, 22.665], [3.81, 7.886, 22.476], [6.537, 6.097, 18.454], [9.51, 2.205, 11.931], [5.586, 6.513, 20.824], [10.341, 3.981, 15.395], [9.038, 0.961, 20.782], [3.524, 5.545, 16.175], [6.269, 5.017, 15.273], [2.763, 9.002, 18.859], [6.558, 10.592, 17.702], [5.157, 8.666, 16.306], [4.814, 1.751, 15.861], [3.593, 9.595, 17.052], [0.384, 4.8, 17.029], [6.203, 1.713, 17.106], [8.934, 3.302, 14.083], [10.564, 2.366, 15.856], [8.439, 7.643, 17.846], [9.994, 9.176, 16.175], [8.248, 0.337, 14.288], [7.406, 8.751, 13.599], [0.457, 5.396, 19.412], [8.228, 6.681, 12.953], [9.723, 4.245, 18.886], [10.359, 8.973, 14.244], [8.15, 1.743, 13.259]]}, "run_times": ["melt and quench of 2 cells with the learned potential PET-MAD, 64 runs (168 atoms): 3,523 to 6,731 s each on 4 vCPUs (AMD EPYC, Intel Xeon).", "r²SCAN relaxation, 121 runs (168 atoms): 166 to 1,417 s each on 16 vCPUs (AMD EPYC, Intel Xeon).", "HSE06 single point, 3 runs (168 atoms): 482 to 1,076 s each on 16 vCPUs (AMD EPYC, Intel Xeon)."]}